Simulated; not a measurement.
{"material": "amorphous SiO₂/largely crystalline HfO₂ with an oxide layer of 50% Al and 50% Na", "family": "dipole layers between amorphous silica and largely crystalline hafnia", "design": {"dopant": "Na", "codopant": "Al", "share": 50}, "added_cations_1e14_per_cm2": {"Al": 3.63, "Na": 3.63}, "method": "Learned potentials made this structure. NEP89 quenched the two films, and PET-MAD relaxed them, and then, with every mass set to 25 u, melted the middle of the stack at 5000 K, held it at 3200 K for 4.5 ps, cooled it to 1400 K in 9 ps and then to 100 K, and relaxed it. r²SCAN at 500 eV (PAW, Γ point, dipole correction) then relaxed it for up to 12 steps, towards 0.12 eV/Å. Atoms tagged 0 stayed where the potentials put them, and those tagged 2 moved as one body. The undoped stacks' and crystalline oxides' values were calculated beforehand in the DFT code, with the same PAW files. A threshold shift is the vacuum step of a blank, which is the same stack with a layer of HfO₂, less this stack's.", "check_against_measurements": "This method missed its check: for six elements, differences between mean shifts were 0.32 V off, where 0.25 was allowed and predicting no change gives 0.44. That supports a large change's direction, and not its size. The other quantities are unchecked. Measured with Al alone, in other stacks: +40 mV for each 10¹⁴/cm² (Suarez-Segovia et al., IEEE Electron Device Letters), and +0.12 V for 0.56 nm of its oxide (Zheng et al., IEEE Transactions on Electron Devices, 2022). No measured shift was compared for Na.", "limits": "There is no silicon channel, gate metal or fixed charge, and the layer was put at the interface by hand. The potentials have no explicit long-range electrostatics. PET-MAD's energies favour large dipoles more than r²SCAN's do, so it probably exaggerates differences between layers. The slab's free faces can set its gap. The melt's height is fixed by an assumed volume for each oxide, which the added thickness mostly repeats.", "note": "This is one small glass. Its step scatters from glass to glass by 0.6 to 1.2 V, depending on the layer, so only the mean of many is a prediction. A state's shares are as the DFT code divides it among the atoms, and another division would give other shares.", "zero_of_the_shifts": "The blank only adds HfO₂ to HfO₂, which should shift nothing, yet its vacuum step lies 0.26 ± 0.05 V from that of the stack with no layer, for an unknown cause. So the zero of these shifts is unsure by about that much, and those from the blank were mostly more negative than the measured ones.", "threshold_shift_of_all_cells_V": {"mean": -0.811, "standard_error": 0.077, "cells": 125, "mean_from_the_stack_with_no_layer": -0.545}, "r2SCAN": {"vacuum_step_hafnia_less_silica_eV": -0.915, "slab_gap_eV": 4.082, "highest_filled_state_shares": {"O": 0.95, "Si": 0.01, "Hf": 0.03, "Al": 0.01, "Na": 0.0}, "lowest_empty_state_shares": {"O": 0.41, "Si": 0.0, "Hf": 0.59, "Al": 0.0, "Na": 0.0}, "threshold_shift_V": -0.765, "largest_force_left_eV_per_angstrom": 0.097, "dopants": {"Al": {"effective_coordination_number": 4.09, "oxygen_bond_angstrom": 1.777, "share_of_its_oxygens_on_Si": 0.44, "share_of_its_oxygens_on_Hf": 0.62}, "Na": {"effective_coordination_number": 4.0, "oxygen_bond_angstrom": 2.394, "share_of_its_oxygens_on_Si": 0.76, "share_of_its_oxygens_on_Hf": 0.41}}, "Si_O_Si_bridges": 40, "oxygens_on_one_Si": 16, "O_O_bonds": 0}, "structure_from_the_learned_potentials": {"cell_angstrom": [10.5, 10.5, 28.0], "elements": "O O Si O O Si O Si Si O O O Si O O O O O O O O O O Si O O O O O Si Si O Si Si O O O O Si O O O O Si Si O Si Si Si O O Si Si O Si O O O Si O O O Si O Si O O Si O O O Si O O Hf O O O Hf O Hf O O O O O O Hf O O Hf O O O O O Hf O Hf O Hf O Hf O Hf Hf O Hf Hf Hf O Hf O O Hf O O Hf O Hf O Hf O O O O O O O O Hf Hf O Hf O O O O Hf O Hf O O O Al O Al O O Na Na Al O O O Na O Al Na O", "tags": "1011100100000111101111000110011001011110001000101000001011010010000110101212212112111221121111211222112222122221212121221122122111121112222112121111111111111111", "positions_angstrom": [[7.096, 7.718, 11.52], [4.267, 9.809, 8.674], [2.221, 2.742, 10.348], [1.941, 3.277, 14.134], [0.652, 3.046, 10.739], [1.011, 0.326, 6.627], [6.202, 9.382, 6.754], [7.533, 0.416, 11.837], [4.406, 6.244, 7.096], [1.91, 1.123, 5.525], [3.037, 5.492, 7.486], [6.726, 3.792, 5.066], [10.164, 8.204, 6.514], [0.638, 5.885, 10.153], [1.896, 0.868, 15.296], [6.132, 8.914, 13.88], [8.967, 4.319, 10.675], [7.624, 4.59, 7.484], [2.15, 9.232, 10.336], [8.183, 0.331, 13.32], [0.017, 4.158, 15.201], [2.665, 1.274, 9.825], [8.337, 10.475, 7.744], [10.288, 6.881, 9.056], [7.386, 8.302, 8.793], [2.341, 3.929, 9.257], [8.372, 9.907, 10.825], [5.408, 3.419, 7.348], [9.9, 5.67, 8.05], [2.078, 6.737, 15.696], [6.055, 7.623, 12.807], [10.489, 1.35, 7.332], [3.357, 1.663, 6.052], [0.055, 4.565, 10.985], [8.288, 2.269, 6.412], [3.175, 3.077, 11.605], [4.609, 7.989, 12.163], [0.225, 9.736, 17.355], [7.961, 8.358, 10.339], [9.252, 4.658, 5.562], [2.946, 2.609, 7.333], [0.332, 9.541, 5.901], [3.55, 7.398, 15.547], [2.288, 4.052, 7.661], [7.985, 3.82, 6.094], [8.599, 2.178, 9.048], [8.039, 3.077, 10.249], [4.647, 9.438, 7.133], [2.742, 10.198, 9.25], [0.233, 6.815, 5.879], [1.908, 10.267, 7.851], [6.268, 4.406, 8.337], [8.918, 1.454, 7.651], [4.84, 5.424, 5.73], [0.99, 4.639, 13.998], [10.433, 8.205, 8.128], [0.902, 7.776, 15.884], [6.579, 3.731, 9.783], [7.622, 9.087, 7.408], [9.318, 7.488, 10.221], [4.16, 0.255, 6.28], [5.475, 5.844, 8.304], [9.266, 0.134, 14.524], [4.175, 7.852, 6.886], [10.364, 5.351, 6.517], [8.543, 8.26, 6.355], [1.026, 4.237, 6.66], [1.604, 10.433, 13.99], [5.969, 0.138, 11.688], [4.233, 2.712, 5.136], [7.709, 2.023, 11.432], [5.255, 3.833, 5.751], [8.399, 2.541, 17.176], [6.599, 0.818, 22.874], [6.972, 2.61, 18.69], [6.602, 4.317, 22.884], [1.348, 0.816, 22.874], [0.533, 2.454, 17.134], [2.643, 9.558, 22.505], [2.549, 4.444, 19.27], [9.567, 8.042, 16.668], [9.369, 2.566, 21.115], [8.204, 8.345, 18.262], [9.889, 6.129, 17.488], [5.801, 2.324, 17.122], [9.04, 7.818, 22.926], [6.647, 6.064, 20.922], [6.444, 6.007, 18.657], [9.807, 1.578, 15.021], [6.644, 9.567, 20.917], [1.069, 5.898, 18.737], [2.703, 0.747, 18.741], [2.745, 9.342, 13.707], [5.611, 7.861, 19.251], [6.648, 2.574, 20.92], [8.647, 7.348, 15.138], [9.152, 4.376, 16.814], [1.396, 6.062, 20.922], [2.646, 2.561, 22.508], [6.6, 7.819, 22.875], [6.811, 9.542, 18.797], [0.089, 4.188, 19.214], [7.895, 9.564, 22.5], [4.116, 9.56, 21.115], [10.482, 0.815, 21.4], [7.896, 2.564, 22.504], [7.804, 4.554, 18.486], [7.896, 6.064, 22.507], [2.644, 6.059, 22.51], [10.481, 7.814, 21.401], [3.789, 7.812, 22.932], [4.62, 9.873, 13.096], [3.794, 4.31, 22.934], [4.56, 5.903, 17.846], [5.23, 7.812, 21.404], [0.455, 7.787, 19.311], [4.118, 6.062, 21.121], [9.576, 0.898, 17.465], [1.347, 7.811, 22.877], [10.484, 4.315, 21.405], [6.45, 6.92, 16.762], [4.372, 1.039, 17.626], [9.04, 0.812, 22.925], [9.367, 9.566, 21.109], [1.647, 0.975, 12.716], [3.788, 0.806, 22.928], [1.398, 2.571, 20.921], [6.324, 6.319, 13.684], [5.423, 4.144, 19.251], [5.454, 0.928, 19.282], [4.543, 7.838, 17.145], [5.235, 4.314, 21.408], [1.865, 5.945, 14.259], [1.639, 2.608, 18.837], [4.361, 1.369, 13.544], [4.12, 2.564, 21.121], [1.394, 9.562, 20.918], [9.044, 4.313, 22.928], [5.23, 0.812, 21.402], [7.991, 0.712, 18.757], [1.504, 9.533, 18.836], [1.351, 4.314, 22.882], [8.694, 10.048, 15.93], [9.368, 6.064, 21.118], [2.887, 2.172, 13.094], [7.697, 4.746, 15.61], [3.914, 4.352, 18.218], [3.313, 2.851, 17.504], [0.06, 9.822, 13.91], [0.333, 10.195, 11.285], [6.661, 2.782, 15.082], [0.87, 2.359, 15.386], [2.973, 8.416, 18.207], [0.193, 0.947, 19.271], [0.291, 4.848, 12.559], [5.176, 2.182, 11.082], [2.064, 5.69, 16.965], [7.21, 6.394, 15.206], [2.469, 7.541, 11.849], [5.386, 9.753, 17.212]]}, "structure_after_r2SCAN": {"cell_angstrom": [10.5, 10.5, 28.0], "elements": "O O Si O O Si O Si Si O O O Si O O O O O O O O O O Si O O O O O Si Si O Si Si O O O O Si O O O O Si Si O Si Si Si O O Si Si O Si O O O Si O O O Si O Si O O Si O O O Si O O Hf O O O Hf O Hf O O O O O O Hf O O Hf O O O O O Hf O Hf O Hf O Hf O Hf Hf O Hf Hf Hf O Hf O O Hf O O Hf O Hf O Hf O O O O O O O O Hf Hf O Hf O O O O Hf O Hf O O O Al O Al O O Na Na Al O O O Na O Al Na O", "tags": "1011100100000111101111000110011001011110001000101000001011010010000110101212212112111221121111211222112222122221212121221122122111121112222112121111111111111111", "positions_angstrom": [[7.032, 7.715, 11.496], [4.267, 9.809, 8.674], [2.191, 2.777, 10.327], [1.802, 3.242, 14.058], [0.599, 3.063, 10.639], [1.011, 0.326, 6.627], [6.202, 9.382, 6.754], [7.331, 0.406, 11.669], [4.406, 6.244, 7.096], [1.91, 1.123, 5.525], [3.037, 5.492, 7.486], [6.726, 3.792, 5.066], [10.164, 8.204, 6.514], [0.625, 5.897, 10.154], [1.646, 0.814, 15.02], [5.724, 8.986, 13.596], [8.912, 4.336, 10.625], [7.624, 4.59, 7.484], [2.321, 9.348, 10.443], [7.818, 0.275, 13.197], [-0.059, 4.227, 15.179], [2.67, 1.344, 9.754], [8.337, 10.475, 7.744], [10.288, 6.881, 9.056], [7.386, 8.302, 8.793], [2.352, 3.968, 9.25], [8.288, 9.917, 10.748], [5.408, 3.419, 7.348], [9.9, 5.67, 8.05], [1.947, 6.835, 15.467], [5.856, 7.6, 12.685], [10.489, 1.35, 7.332], [3.357, 1.663, 6.052], [-0.002, 4.56, 10.944], [8.288, 2.269, 6.412], [3.082, 3.143, 11.61], [4.462, 7.779, 11.878], [0.194, 9.8, 17.122], [7.925, 8.345, 10.339], [9.252, 4.658, 5.562], [2.946, 2.609, 7.333], [0.332, 9.541, 5.901], [3.405, 7.518, 15.334], [2.288, 4.052, 7.661], [7.985, 3.82, 6.094], [8.599, 2.178, 9.048], [7.996, 3.076, 10.228], [4.647, 9.438, 7.133], [2.78, 10.266, 9.245], [0.233, 6.815, 5.879], [1.908, 10.267, 7.851], [6.268, 4.406, 8.337], [8.918, 1.454, 7.651], [4.84, 5.424, 5.73], [0.9, 4.622, 13.943], [10.433, 8.205, 8.128], [0.732, 7.848, 15.524], [6.545, 3.735, 9.776], [7.622, 9.087, 7.408], [9.315, 7.508, 10.218], [4.16, 0.255, 6.28], [5.475, 5.844, 8.304], [9.114, 0.305, 14.176], [4.175, 7.852, 6.886], [10.364, 5.351, 6.517], [8.543, 8.26, 6.355], [1.026, 4.237, 6.66], [1.39, 10.406, 13.689], [5.788, 0.173, 11.344], [4.233, 2.712, 5.136], [7.619, 2.028, 11.39], [5.255, 3.833, 5.751], [8.233, 2.474, 17.057], [6.355, 0.863, 22.66], [6.722, 2.661, 18.503], [6.358, 4.363, 22.67], [1.103, 0.861, 22.66], [0.247, 2.297, 16.912], [2.399, 9.604, 22.291], [2.289, 4.483, 19.024], [9.454, 8.156, 16.379], [9.125, 2.611, 20.901], [8.224, 9.108, 17.87], [9.654, 6.268, 17.283], [5.603, 2.359, 16.885], [8.796, 7.863, 22.712], [6.403, 6.11, 20.708], [6.196, 5.974, 18.48], [9.622, 1.829, 14.323], [6.4, 9.613, 20.703], [0.856, 5.988, 18.517], [2.504, 0.808, 18.496], [2.472, 9.263, 13.387], [5.52, 7.906, 19.016], [6.404, 2.62, 20.706], [8.438, 7.517, 14.902], [9.085, 4.335, 16.808], [1.151, 6.107, 20.708], [2.402, 2.607, 22.294], [6.355, 7.864, 22.661], [6.536, 9.707, 18.606], [-0.17, 4.228, 18.86], [7.651, 9.61, 22.286], [3.871, 9.606, 20.901], [10.237, 0.861, 21.186], [7.652, 2.609, 22.29], [7.591, 4.565, 18.352], [7.652, 6.11, 22.293], [2.4, 6.105, 22.296], [10.237, 7.86, 21.187], [3.545, 7.857, 22.718], [4.273, 9.79, 12.56], [3.55, 4.355, 22.72], [4.388, 5.917, 17.54], [4.986, 7.857, 21.19], [0.249, 7.853, 19.098], [3.874, 6.108, 20.907], [9.227, 0.7, 17.504], [1.103, 7.857, 22.663], [10.24, 4.36, 21.191], [6.416, 6.998, 16.683], [4.144, 1.11, 17.33], [8.796, 0.858, 22.711], [9.123, 9.611, 20.895], [1.519, 0.989, 12.453], [3.544, 0.852, 22.714], [1.154, 2.617, 20.707], [6.148, 6.359, 13.65], [5.138, 4.172, 19.034], [5.178, 0.963, 19.038], [4.427, 7.891, 16.916], [4.991, 4.36, 21.194], [1.822, 5.919, 14.102], [1.385, 2.614, 18.576], [4.164, 1.212, 13.315], [3.876, 2.61, 20.907], [1.15, 9.608, 20.704], [8.799, 4.358, 22.714], [4.985, 0.858, 21.188], [7.699, 0.884, 18.87], [1.388, 9.556, 18.628], [1.107, 4.36, 22.668], [8.698, 10.295, 15.643], [9.124, 6.11, 20.904], [2.729, 2.13, 13.017], [7.679, 4.788, 15.546], [3.647, 4.415, 17.96], [3.056, 2.911, 17.239], [-0.177, 9.887, 13.539], [0.226, 10.162, 11.058], [7.015, 2.617, 15.018], [0.607, 2.295, 15.172], [2.857, 8.415, 18.02], [0.0, 0.938, 19.116], [0.177, 4.822, 12.517], [5.194, 2.429, 11.413], [1.88, 5.848, 16.78], [7.136, 6.402, 15.103], [2.281, 7.342, 11.877], [5.189, 9.829, 16.988]]}, "run_times": ["melt and quench of 2 cells with the learned potential PET-MAD, 64 runs (160 atoms): 2,497 to 6,176 s each on 4 vCPUs (AMD EPYC, Intel Xeon).", "r²SCAN relaxation, 125 runs (160 atoms): 102 to 936 s each on 16 vCPUs (AMD EPYC, Intel Xeon).", "HSE06 single point, 4 runs (160 atoms): 386 to 855 s each on 16 vCPUs (AMD EPYC, Intel Xeon)."]}